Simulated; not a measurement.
{"formula": "Fe2Ni2Cu", "space_group": "C2/m", "property": "magnetocrystalline anisotropy and orbital moments", "method": {"name": "r²SCAN with spin–orbit coupling, in the projected form, by second variation, summed by tetrahedra", "program": "dft", "known_error": "On 20 ferromagnetic metals in our tests, given their measured structures and orders, it had the measured easy direction for 16 and the anisotropy constant within a factor of two for 10, but another order can reverse its sign. r²SCAN has no unique form for spins that can tilt. On 60 random magnets with small cells, in the DFT code but with smearing, older PAW data and coarser k-meshes, the spin–orbit part in its multicollinear form, which we trust less, differed from the projected form's by a median of 21%, and had the other sign for 6. In the projected form, second variation came within 10% of self-consistent runs for 56 of the 58 of those that had both."}, "notes": ["The anisotropy field is 2K/M, the magnetic hardness is √(K/μ₀M²), and the bound on the energy product is for a coercivity as large as that field.", "The anisotropy is for 0 K, and includes the dipolar energy. We haven't tested the orbital moments against measurements.", "The remaining notes are on the crystal's structure and ground state.", "r²SCAN puts the magnetic metals Cr, Fe and Co too low in energy beside many of their compounds, so one that has been made can seem unstable, most of all where that element is among its competing phases.", "r²SCAN can give a metal moments that are too large, or that the real one lacks, and can choose the wrong order."], "values": {"anisotropy_constant_MJ_per_m3": 1.04, "anisotropy_energy_meV_per_magnetic_atom": 0.092, "easy_axis": "[103]", "hard_axis": "[1 0 0.43]", "direction_is_clear_of_the_k_point_error": true, "anisotropy_field_T": 1.8, "magnetic_hardness_parameter": 0.78, "bound_on_the_energy_product_kJ_per_m3": 432, "spin_magnetisation_T": 1.47, "orbital_moments_μB": {"spins along [103]": {"Fe": 0.06, "Ni": 0.06, "Cu": 0.004}, "spins along b": {"Fe": 0.052, "Ni": 0.05, "Cu": 0.007}}}, "structure": {"cell": {"a": 7.666, "b": 3.629, "c": 5.487, "beta": 132.34}, "sites": [["Fe", "4i", 0.2056, 0, 0.6186], ["Ni", "4i", 0.4037, 0, 0.2049], ["Cu", "2a", 0, 0, 0]], "relaxed_in": "r²SCAN", "starting_structure": "a calculated one from the Alexandria database"}, "ground_state": {"method": "r²SCAN", "program": "dft", "energy_above_hull_meV_per_atom": 85, "magnetic_order": "ferromagnetic"}, "notes_on_the_results": {"notes": ["Spin–orbit coupling is added to the collinear state by second variation. In r²SCAN the spin moments within atomic spheres are Fe 2.98, Ni 0.74, Cu 0.06 μB. The magnetic atoms are taken to be those of Fe and Ni.", "The easiest direction is [103]. Spins along b cost 0.092 meV per magnetic atom more, and along [1 0 0.43], the hardest, 0.179. The barrier between the first two is K = 1.04 MJ/m³, to within about 0.02 from the k-points and how they are summed.", "In meV per magnetic atom, the energy along b less that along [103] is made of +0.101 from spin–orbit coupling in second variation with smearing, −0.001 from removing the smearing and −0.009 from the dipolar fields between the atoms (without a sample's shape). Half the change in each element's spin–orbit energy is Fe +0.054, Ni +0.056, Cu −0.009. That splits what two elements cause together equally between them, and would add up to the first part if second order were exact.", "Orbital moments are means over a site's atoms, projected on orthogonalised (Löwdin) atomic orbitals, in second variation, and positive where parallel to the atom's spin.", "The dipolar part is summed over the spin density of the run without spin–orbit coupling. It leaves out each atom's field on itself, taking an atom to be all the points that lie nearest to it.", "In its projected form, r²SCAN sees the spin density only along the direction that is being tested, so a tilt of the spins away from that direction has no exchange field.", "The finest k-mesh has 6,400 points. The directions' energies are summed on it by tetrahedra, which have no smearing but converge more slowly with the k-mesh. The density, the spin and orbital moments and the elements' shares have a Gaussian smearing of 0.1 eV. The PAW data and the cutoff, of 561 eV, are the defaults of the DFT code."]}, "run_times": {"this_property": ["r²SCAN single point (5 atoms, 800 k-points, spin-polarised): 25 s on 4 vCPUs (Intel Xeon).", "NumPy and SciPy, dipolar sum over the spin density: 2 s on 4 vCPUs (Intel Xeon).", "r²SCAN single point with force-theorem magnetic anisotropy, continued from the converged state (5 atoms, 800 k-points, 6,400-point k-mesh for the non-self-consistent bands, spin-polarised): 5.9 min on 4 vCPUs (Intel Xeon).", "Together these used 25 vCPU-minutes."]}}